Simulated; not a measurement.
{"formula": "BaSr2Mg3", "space_group": "P4/mmm", "property": "Bader charges", "method": {"name": "r²SCAN, with Bader's analysis of the density", "program": "our DFT code", "known_error": "In our tests on over 100 crystals, our DFT code's and VASP's mean charges of an element differed by 0.01 e in the median, and by about 0.3 e at most, in perchlorates, where our DFT code's match a calculation with all the electrons."}, "notes": ["Sites are numbered by element in the order of the structure's list, and are given only where an element's atoms differ by 0.05 e or more.", "A Bader charge is not an oxidation state: in a salt it's usually smaller, and in an alloy it also counts how the atoms share the space.", "Our own script averages the atoms' charges, and gives any maximum of the density on a bond between two like atoms of a non-metal or metalloid to those atoms.", "Electrons between the atoms, as in an electride, count as an atom's unless the density has a maximum there."], "values": {"mean_charges_e": {"Ba": 0.9, "Sr": 1.13, "Mg": -1.05}, "charges_of_unlike_sites_e": {"Mg1": -1.14, "Mg2": -1.01}, "mean_basin_volumes_Å3": {"Ba": 36.2, "Sr": 26.0, "Mg": 47.7}}, "structure": {"cell": {"a": 4.257, "c": 12.764}, "sites": [["Ba", "1a", 0, 0, 0], ["Sr", "2g", 0, 0, 0.3389], ["Mg", "1d", 0.5, 0.5, 0.5], ["Mg", "2h", 0.5, 0.5, 0.181]], "relaxed_in": "r²SCAN", "starting_structure": "a calculated one from the Alexandria database"}, "ground_state": {"method": "r²SCAN", "program": "our DFT code", "energy_above_hull_meV_per_atom": 41, "magnetic_order": "none"}, "run_times": {"this_property": ["Our DFT code, r²SCAN single point with Bader charges (6 atoms, 384 k-points): 10 s on 4 vCPUs (AMD EPYC)."]}}